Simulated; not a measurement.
{"formula": "C16H17BrO4", "space_group": "P2_1", "property": "Bader charges", "method": {"name": "r²SCAN+rVV10, with Bader's analysis of the density", "program": "our DFT code", "known_error": "In our tests on over 100 crystals, our DFT code's and VASP's mean charges of an element differed by 0.01 e in the median, and by about 0.3 e at most, in perchlorates, where our DFT code's match a calculation with all the electrons."}, "notes": ["Sites are numbered by element in the order of the structure's list, and are given only where an element's atoms differ by 0.05 e or more.", "A Bader charge is not an oxidation state: in a salt it's usually smaller, and in an alloy it also counts how the atoms share the space.", "Our own script averages the atoms' charges, and gives any maximum of the density on a bond between two like atoms of a non-metal or metalloid to those atoms.", "The remaining notes are on the crystal's structure and ground state.", "In a crystal of molecules, the gap in r²SCAN+rVV10 was typically 35 to 45% narrower than by G₀W₀ in our tests."], "structure": {"cell": {"a": 11.144, "b": 6.892, "c": 11.193, "beta": 117.78}, "sites": [["C", "2a", 0.0316, 0, 0.4236], ["C", "2a", 0.03, 0.6981, 0.9375], ["C", "2a", 0.0312, 0.6767, 0.0614], ["C", "2a", 0.0994, 0.4889, 0.7075], ["C", "2a", 0.1408, 0.6832, 0.787], ["C", "2a", 0.1501, 0.6183, 0.1722], ["C", "2a", 0.1463, 0.6633, 0.9241], ["C", "2a", 0.2668, 0.052, 0.5078], ["C", "2a", 0.264, 0.6036, 0.0367], ["C", "2a", 0.2669, 0.5802, 0.1614], ["C", "2a", 0.2746, 0.7228, 0.7879], ["C", "2a", 0.2929, 0.0536, 0.8903], ["C", "2a", 0.306, 0.571, 0.7302], ["C", "2a", 0.3627, 0.0828, 0.4493], ["C", "2a", 0.35, 0.9029, 0.8331], ["C", "2a", 0.4266, 0.528, 0.7127], ["H", "2a", 0.0602, 0.2028, 0.9299], ["H", "2a", 0.0629, 0.2407, 0.1501], ["H", "2a", 0.0664, 0.7946, 0.73], ["H", "2a", 0.086, 0.3741, 0.7676], ["H", "2a", 0.1896, 0.0886, 0.8137], ["H", "2a", 0.2861, 0.9975, 0.9782], ["H", "2a", 0.2733, 0.1657, 0.5783], ["H", "2a", 0.2828, 0.9124, 0.5587], ["H", "2a", 0.3433, 0.2212, 0.396], ["H", "2a", 0.3562, 0.5745, 0.03], ["H", "2a", 0.3593, 0.5316, 0.2471], ["H", "2a", 0.3557, 0.1836, 0.9177], ["H", "2a", 0.3525, 0.9664, 0.379], ["H", "2a", 0.3978, 0.5173, 0.6051], ["H", "2a", 0.467, 0.0835, 0.5306], ["H", "2a", 0.5023, 0.641, 0.7588], ["H", "2a", 0.4678, 0.3866, 0.758], ["O", "2a", 0.0451, 0.9605, 0.5342], ["O", "2a", 0.1303, 0.054, 0.3956], ["O", "2a", 0.2096, 0.4319, 0.6822], ["O", "2a", 0.4529, 0.9376, 0.822], ["Br", "2a", 0.1481, 0.5752, 0.3395]], "relaxed_in": "r²SCAN+rVV10", "starting_structure": "a measured one from the Crystallography Open Database"}, "values": {"mean_charges_e": {"C": 0.24, "H": 0.06, "O": -1.18, "Br": -0.09}, "charges_of_unlike_sites_e": {"C1": 1.7, "C2": -0.03, "C3": 0.01, "C4": 0.46, "C5": 0.04, "C6": -0.13, "C7": -0.03, "C8": 0.43, "C9": -0.05, "C10": 0.0, "C11": 0.01, "C12": -0.07, "C13": 0.47, "C14": 0.0, "C15": 1.02, "C16": -0.02, "H1": 0.06, "H2": 0.07, "H3": 0.08, "H4": 0.07, "H5": 0.05, "H6": 0.04, "H7": 0.07, "H8": 0.06, "H9": 0.02, "H10": 0.11, "H11": 0.07, "H12": 0.04, "H13": 0.02, "H14": 0.05, "H15": 0.01, "H16": 0.09, "H17": 0.06, "O1": -1.23, "O2": -1.16, "O3": -1.12, "O4": -1.22}, "mean_basin_volumes_Å3": {"C": 9.4, "H": 6.8, "O": 16.1, "Br": 33.7}}, "ground_state": {"method": "r²SCAN+rVV10", "program": "our DFT code", "energy_above_hull_meV_per_atom": 208, "magnetic_order": "none"}, "notes_on_the_results": {"notes": ["The basins leave out 4% of the cell, where the density is under 0.001 electrons per bohr³.", "The remaining notes are on the crystal's structure and ground state.", "Its volume ends 9% smaller and its cell's b ends 6% shorter than in the measured structure from which it began. The calculation leaves out thermal and zero-point expansion."]}, "run_times": {"this_property": ["Our DFT code, r²SCAN+rVV10 single point with Bader charges (76 atoms, 48 k-points): 61 s on 16 vCPUs (Intel Xeon)."]}}